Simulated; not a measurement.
{"formula": "Ti5TaSn2", "space_group": "I4/mmm", "property": "relaxed structure and formation energy", "method": {"name": "r²SCAN", "program": "dft", "known_error": "On alloys and other crystals with few anions or none in our tests, it missed measured formation enthalpies by 0.05 eV per atom and volumes by 1.5% on average. Its competing phases and elements may have used any of our builds. Put on one zero, their energies agreed within 0.13 meV per atom in nine of ten, but about one magnetic run in fifty ended in another state."}, "notes": ["A learned potential took the relaxation's first steps, and DFT finished it. No distortion of lower symmetry was looked for, except any that an order of spins or orbitals brings, so the crystal may be unstable against one.", "The values with spin–orbit coupling rest on a further run, with no atom moved and the spins started along c. All the others leave it out.", "The hull is built from a list of measured and predicted phases of these elements, in the same method. Most of those were relaxed by a learned potential and then loosely by DFT, which in a few left the potential's cell as it was.", "In our tests the cohesive energies of 22 transition metals missed by 0.4 eV per atom on average, and a compound carries its elements' errors in proportion.", "The states at the Fermi level are averaged over about 0.1 eV.", "A label such as Ti1 counts that element's sites, in the structure's order.", "The formation energy is relative to ω-Ti (lower in r²SCAN than its usual form), bcc Ta and grey Sn.", "Our list of phases has no other structure of this formula, so none was compared.", "r²SCAN puts grey tin, the reference for Sn, about 0.1 eV per atom too far below white tin, the metal (against the real difference in Mehl et al., arXiv:2010.07168). So a metal's formation energy can be about 0.1 eV too high for each Sn atom, as our fit to measured intermetallics also finds, with a wide scatter. That changes its energy above the hull only where elemental Sn is a competing phase.", "r²SCAN can give a metal moments that are too large, or that the real one lacks, and can choose the wrong order."], "caution": "Some of these results are doubtful; see the notes after them.", "values": {"formation_energy_eV_per_atom": -0.252, "energy_above_hull_meV_per_atom": 69, "cohesive_energy_eV_per_atom": 4.99, "band_gap_eV": 0.0, "states_at_fermi_level_per_eV_per_atom": 0.73, "unenhanced_sommerfeld_coefficient_mJ_per_K2_per_mol_of_atoms": 1.72, "density_g_per_cm3": 7.54, "volume_Å3_per_atom": 18.1, "magnetic_order": "ferromagnetic", "kind_of_order_is_decided_in_this_method": false, "net_moment_μB_per_formula_unit": 1.3, "formation_energy_with_spin_orbit_eV_per_atom": -0.252, "band_gap_with_spin_orbit_eV": 0.0, "states_at_fermi_level_with_spin_orbit_per_eV_per_atom": 0.75, "dimensions_of_bonding": 3, "is_polar": false, "nearest_neighbours_Å": {"Ti–Ta": 2.84, "Ti–Ti": 2.84, "Ti–Sn": 2.91}, "neighbours": {"Ti1": "8 Ti at 2.84 Å, 2 Sn at 3.06 Å and 4 Ta at 3.43 Å", "Ti2": "8 Ti at 2.84 to 3.43 Å, 2 Ta at 2.84 Å and 4 Sn at 2.91 Å", "Ta": "12 Ti (8 at 2.84 and 4 at 3.43 Å) and 2 Sn at 3.07 Å", "Sn": "9 Ti (8 at 2.91 and 1 at 3.06 Å), 1 Ta at 3.07 Å and 4 Sn at 3.43 Å"}, "lowest_mixture_of_other_formulas": [{"formula": "Ti2TaSn", "space_group": "Cmcm", "share_of_atoms": 0.5, "formation_energy_eV_per_atom": -0.299, "structure_is_by_analogy": true}, {"formula": "Ti3Sn", "space_group": "Pm-3n", "share_of_atoms": 0.5, "formation_energy_eV_per_atom": -0.344, "structure_is_by_analogy": true}], "energy_above_that_mixture_meV_per_atom": 69}, "structure": {"cell": {"a": 4.857, "c": 12.275}, "sites": [["Ti", "2a", 0, 0, 0], ["Ti", "8g", 0, 0.5, 0.1194], ["Ta", "2b", 0, 0, 0.5], ["Sn", "4e", 0, 0, 0.2496]], "relaxed_in": "r²SCAN", "before_relaxation": {"source": "a calculated one from the Alexandria database", "space_group": "I4/mmm", "cell": {"a": 4.865, "c": 12.3}, "sites": [["Ti", "2a", 0, 0, 0], ["Ti", "8g", 0, 0.5, 0.1173], ["Ta", "2b", 0, 0, 0.5], ["Sn", "4e", 0, 0, 0.2493]]}}, "notes_on_the_results": {"notes": ["The magnetic order is undecided, since the lowest states are too close to rank with confidence."]}, "run_times": {"relaxation_and_ground_state": ["The learned potential PET-MAD, first guess at the structure, which DFT may not use (8 atoms): 17 s on 4 vCPUs (AMD EPYC).", "r²SCAN single point, 8 runs: from 8 s (8 atoms, 200 k-points, light settings) to 52 s (8 atoms, 600 k-points, spin-polarised) on 4 vCPUs (Intel Xeon), summing to 3.0 min.", "r²SCAN single point, 4 runs (spin-polarised): from 16 s (16 atoms, 128 k-points, light settings) to 80 s (32 atoms, 128 k-points, light settings) on 16 vCPUs (Intel Xeon), summing to 2.7 min.", "r²SCAN relaxation, 2 runs (spin-polarised): 14 s (16 atoms, 128 k-points, 4 steps) and 16 s (8 atoms, 256 k-points, 7 steps) on 16 vCPUs.", "r²SCAN single point with band energies (8 atoms, 600 k-points, bands at 153 k-points, spin-polarised): 9 s on 16 vCPUs (AMD EPYC).", "r²SCAN single point with density of states (8 atoms, 147 k-points, 1,176-point k-mesh for the density of states, spin-polarised): 11 s on 16 vCPUs (Intel Xeon).", "r²SCAN+SOC single point with density of states (8 atoms, 147 k-points, 1,176-point k-mesh for the density of states): 13 s on 16 vCPUs (AMD EPYC).", "Together these used 73 vCPU-minutes."]}}